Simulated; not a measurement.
{"formula": "Hf2ZrSnN", "space_group": "Cmcm", "property": "electric field gradients and quadrupole couplings", "method": {"name": "r²SCAN", "program": "dft", "known_error": "In our tests on 74 crystals, 83 quadrupole couplings of various elements lay typically 10% from the measured ones, and within 25% four times in five, though small ones can be far off."}, "notes": ["The gradients are for atoms at rest. Vzz is the tensor's principal value of largest size. A coupling is the size of eQVzz/h, for the isotope's tabulated quadrupole moment Q (Stone, IAEA, INDC(NDS)-0833, 2021).", "Spin–orbit coupling is left out, which can move the gradients at and beside Hf and Sn. In our tests it moved some heavy elements' by next to nothing, and Bi's in Bi₂Se₃ by over half."], "caution": "Some of these results are doubtful; see the notes after them.", "values": {"sites": {"Hf": {"Vzz_1e21_V_per_m2": 11.2, "asymmetry": 0.26, "isotope": "177Hf", "quadrupole_coupling_size_MHz": 909, "highest_NQR_line_MHz": 193}, "Zr": {"Vzz_1e21_V_per_m2": 13.2, "asymmetry": 0.02, "isotope": "91Zr", "quadrupole_coupling_size_MHz": 56.1, "highest_NQR_line_MHz": 16.8}, "Sn": {"Vzz_1e21_V_per_m2": 12.9, "asymmetry": 0.33}, "N": {"Vzz_1e21_V_per_m2": -0.88, "asymmetry": 0.93, "Vzz_axis": "at 66° to its shortest bond (to Hf)", "isotope": "14N", "quadrupole_coupling_size_MHz": 0.433, "highest_NQR_line_MHz": 0.425}}}, "structure": {"cell": {"a": 3.406, "b": 11.595, "c": 9.009}, "sites": [["Hf", "8f", 0, 0.3764, 0.0391], ["Zr", "4c", 0, 0.0403, 0.25], ["Sn", "4c", 0, 0.7485, 0.25], ["N", "4a", 0, 0, 0]], "relaxed_in": "r²SCAN", "starting_structure": "a calculated one, made by putting other elements into a structure from the Materials Project or the Crystallography Open Database and relaxing it with the learned potential PET-OMat"}, "ground_state": {"method": "r²SCAN", "program": "dft", "energy_above_hull_meV_per_atom": 49, "magnetic_order": "none"}, "notes_on_the_results": {"notes": ["By Löwdin's projections, N's p orbital along the axis of Vzz holds 1.41 electrons, and the two across it 1.38 each on average. These counts move charge from anions to cations, so they compare only between sites with like neighbours, and to about 0.03 electron. In our tests an imbalance of under 0.2 electron followed the gradient poorly.", "At Hf, Zr and Sn, a coarser mesh of k-points may change the gradient by up to a quarter, or by 0.04 × 10²¹ V/m² where it is small.", "Where the asymmetry is near 1, Vzz's sign and axis say little."]}, "run_times": {"this_property": ["r²SCAN single point with electric field gradients, 2 runs (10 atoms): 16 s (1,176 k-points) and 26 s (2,304 k-points) on 16 vCPUs (AMD EPYC).", "r²SCAN single point (10 atoms, 576 k-points): 48 s on 4 vCPUs (AMD EPYC).", "Together these used 14 vCPU-minutes."]}}